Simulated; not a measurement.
{"formula": "K3NaRh2O6", "space_group": "C2/m", "property": "magnetic ground state among collinear orders", "method": {"name": "r²SCAN", "program": "dft", "known_error": "On oxides and halides that come out as metals without a U in our tests, it told rightly whether a magnet has a net moment or is an antiferromagnet in 25 of 44, and gave moments to 32 of 38 that have no magnetic order. Its competing phases and elements may have used any of our builds. Put on one zero, their energies agreed within 0.13 meV per atom in nine of ten, but about one magnetic run in fifty ended in another state."}, "notes": ["The moments are spins alone, and a site's is that within a sphere whose radius is about 0.4 of its atom's shortest bond. That holds only a third to three quarters of a 4d or 5d ion's spin.", "A label such as O1 counts that element's sites, in the structure's order.", "Without a U, r²SCAN can turn an insulating oxide or halide with moments into a metal.", "r²SCAN can give a metal moments that are too large, or that the real one lacks, and can choose the wrong order."], "caution": "Some of these results are doubtful; see the notes after them.", "values": {"magnetic_order": "antiferromagnetic", "kind_of_order_is_decided_in_this_method": false, "net_moment_μB_per_formula_unit": 0.0, "site_moments_μB": {"Rh": [0.49, -0.49], "O1": [0.12, -0.12], "O2": [0.12, -0.12]}, "list_of_orders": [{"order": "the ground state's order (spins opposed in none of the Rh–Rh pairs at 3.19 Å and all at 6.18 Å)", "energy_meV_per_magnetic_atom": -0.2}, {"order": "parallel spins", "energy_meV_per_magnetic_atom": 0}, {"order": "spins opposed in 1/3 of the Rh–Rh pairs at 3.19 Å and 7/8 at 6.18 Å", "energy_meV_per_magnetic_atom": 39}, {"order": "spins opposed in 1/3 of the Rh–Rh pairs at 3.19 Å and 3/4 at 6.18 Å", "energy_meV_per_magnetic_atom": 42}]}, "structure": {"cell": {"a": 5.533, "b": 9.581, "c": 6.18, "beta": 107.49}, "sites": [["K", "2a", 0, 0, 0], ["K", "4g", 0, 0.3418, 0], ["Na", "2d", 0, 0.5, 0.5], ["Rh", "4h", 0, 0.1669, 0.5], ["O", "4i", 0.1888, 0, 0.6763], ["O", "8j", 0.2464, 0.3139, 0.6794]], "relaxed_in": "r²SCAN", "starting_structure": "a calculated one from the Open Quantum Materials Database"}, "ground_state": {"method": "r²SCAN", "program": "dft", "energy_above_hull_meV_per_atom": 3}, "notes_on_the_results": {"notes": ["By their coarse meshes of k-points, the list's energies can be several meV off.", "The magnetic order is undecided, since the lowest states are too close to rank with confidence. One of them has a net moment of 2.0 μB per formula unit, and the values are for another. Spins are parallel out to 5.53 Å, and opposed in all of the Rh–Rh pairs at 6.18 Å and in none at 6.39 Å. The spins form alternating (001) layers, 5.9 Å apart.", "This is the lowest state found from 14 collinear starts. The list's distances and energies, per Rh, are from rougher runs with fewer k-points, on the structure relaxed from parallel spins. With the full k-points, and relaxed only where that promised a gain, this state lies 0.4 meV per Rh below parallel spins. Relaxing this order promised next to no gain, so its structure is the one to which the parallel start relaxed. The list leaves out further states, from +43 up.", "The ground state leaves out spin–orbit coupling, which is strong on Rh, and can change or remove the moments, and with them the order and any gap."]}}